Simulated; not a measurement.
{"material": "amorphous Sb₄₃Si₁₉Se₂₈Te₁₀", "family": "selector and phase-change alloys", "design": {"base": "Sb", "second": "Te", "second_percent": 10, "third": "Se", "third_percent": 28, "fourth": "Si", "fourth_percent": 19}, "nominal_atomic_percent": {"Sb": 43.0, "Se": 28.0, "Si": 19.0, "Te": 10.0}, "method": "One cell of this glass, which learned potentials quenched from the melt and DFT then relaxed. One cell's values scatter about the glass's. The melts were cooled under a load, which was chosen to bring six trial glasses near their measured densities. So fast a quench leaves more disorder than a real glass has, and the composition may really crystallise or unmix. VASP then calculated the cells in r²SCAN+rVV10 at one k-point, without spin. A cell counts as relaxed if no force is over 0.15 eV/Å. A learned potential proposes how the ions follow a strain or a field, and directions in which it slides are pinned. That can leave one cell's modulus a fifth too high. The moduli are Voigt's averages, an upper bound. Neighbours are counted within 0.4 Å of the sum of their covalent radii but not across four-membered rings, and their means are over the atoms. The mean bond length averages each kind of bond's median. The formation energy is from the elements' crystals and molecules, whose runs had their own cutoff and k-meshes, with no correction. The electrons' responses are plain r²SCAN's. The spectrum is of independent electrons on a finer mesh, with the empty bands raised by HSE06's shift. Tauc's line is fitted where α is 100,000 to 400,000 per cm. The index is at 1550 nm, from that spectrum alone. The index leaves out the defects' absorption, below the Tauc gap or under 0.25 eV in r²SCAN. A nearly gapless cell's index can be a fifth from the others'.", "check_against_measurements": {"summary": "Against measurements on chalcogenide films and glasses, this method's mean error, and its root-mean-square error in a change, were: density 3% low and 4% (32 cases, and 1 with no value); Young's modulus 14% low and 20% (32 cases); index 7% high and 11% (18 cases); dielectric constant κ 4% high and 24% (8 cases, and 2 with no value); Tauc gap 22% low and 29% (27 cases). Over amorphous materials of all sorts, they were 1% high and 2% for 50 bond lengths, and 1% high and 13% for 53 coordination numbers. Between like materials the Tauc gap did no better than predicting no change. There were too few cases to judge dielectric constant κ. No formation energy or thermal conductivity was compared.", "properties": {"density": {"bar": "met", "least_change_taken_as_resolved": "10%"}, "Young's modulus": {"bar": "missed, with an error in a change of 20%, against a bar of 13% and 44% for predicting no change", "least_change_taken_as_resolved": "22%"}, "refractive index": {"bar": "missed, with an error in a change of 11%, against a bar of 3.5% and 22% for predicting no change", "least_change_taken_as_resolved": "13%"}, "mean bond length": {"bar": "missed, with an error in a change of 2.7% among films, against a bar of 2% and 22% for predicting no change", "least_change_taken_as_resolved": "4%"}, "mean coordination number": {"bar": "missed, with an error in a change of 13% (15% among films), against a bar of 10% and 69% for predicting no change", "least_change_taken_as_resolved": "17%"}}, "failed": {"Tauc gap, between like materials": "an error in a change of 29%, against a bar of 9% and 24% for predicting no change"}}, "atoms_in_the_cell": {"Sb": 44, "Se": 28, "Si": 19, "Te": 10}, "density_g_per_cm3": 4.927, "youngs_modulus_gpa": 21.424, "mean_coordination": 2.891, "mean_bond_length_angstrom": 2.636, "formation_energy_ev_per_atom": -0.067, "bulk_modulus_gpa": 16.804, "shear_modulus_gpa": 8.32, "failures": [], "structure_from_the_learned_potential": {"cubic_cell_side_angstrom": 14.597, "positions_angstrom": {"Sb": [[10.531, 1.673, 12.607], [5.761, 11.581, 9.043], [12.46, 9.608, 8.985], [5.813, 13.844, 7.213], [4.152, 7.66, 9.042], [2.866, 1.338, 9.453], [13.682, 8.575, 1.953], [10.285, 0.998, 1.885], [7.462, 0.002, 3.316], [3.84, 9.884, 10.833], [5.75, 6.789, 3.36], [8.722, 9.78, 11.365], [5.958, 11.546, 14.01], [6.776, 10.661, 4.55], [6.539, 5.471, 11.146], [5.861, 4.213, 8.703], [9.699, 12.004, 5.904], [11.774, 8.99, 4.285], [8.288, 2.713, 0.781], [9.014, 11.872, 9.397], [13.111, 3.002, 13.055], [8.261, 10.961, 2.077], [3.149, 3.375, 13.27], [10.497, 4.686, 0.694], [9.342, 3.798, 4.957], [8.491, 13.854, 11.386], [2.854, 10.855, 6.098], [3.642, 7.51, 0.093], [10.829, 11.549, 3.276], [11.79, 10.106, 0.318], [3.441, 6.039, 12.213], [3.087, 0.072, 14.384], [8.779, 11.887, 13.453], [10.31, 8.712, 7.164], [0.898, 9.591, 10.519], [5.186, 9.539, 7.112], [7.081, 2.92, 3.353], [5.244, 13.104, 4.484], [0.725, 7.209, 12.158], [5.743, 1.528, 9.958], [5.553, 13.238, 11.68], [11.087, 13.954, 14.229], [8.813, 0.144, 5.814], [5.927, 2.917, 12.538]], "Se": [[11.02, 6.533, 11.284], [0.075, 0.904, 13.313], [8.69, 4.157, 9.885], [1.649, 6.339, 2.926], [14.314, 0.585, 8.161], [0.71, 3.046, 2.273], [1.081, 3.402, 6.143], [10.066, 8.128, 14.498], [12.768, 9.571, 12.535], [12.698, 13.37, 10.877], [1.196, 8.897, 6.373], [12.194, 2.742, 1.351], [4.681, 2.29, 5.809], [14.375, 12.002, 14.274], [3.575, 5.863, 6.114], [12.826, 5.333, 4.136], [14.213, 14.223, 2.375], [12.658, 1.647, 5.221], [13.727, 12.155, 5.833], [10.665, 1.262, 8.622], [13.448, 2.701, 10.416], [7.12, 6.883, 1.144], [3.14, 4.049, 9.273], [2.026, 14.509, 5.377], [0.497, 10.578, 3.182], [1.437, 8.785, 14.161], [0.357, 6.238, 8.451], [11.036, 6.18, 7.514]], "Si": [[11.157, 8.829, 11.091], [3.102, 3.811, 5.132], [9.801, 7.458, 3.574], [8.757, 8.403, 1.734], [3.573, 0.589, 7.003], [1.644, 8.172, 8.483], [11.635, 12.088, 9.259], [13.603, 14.134, 0.162], [10.665, 5.293, 3.239], [2.585, 4.223, 2.849], [0.701, 12.279, 1.767], [11.889, 12.837, 7.046], [10.502, 1.547, 4.478], [1.972, 4.97, 7.498], [0.615, 13.53, 6.883], [14.338, 5.131, 2.4], [9.764, 6.109, 9.405], [11.942, 0.997, 10.536], [12.255, 0.507, 7.148]], "Te": [[8.039, 7.905, 8.985], [3.17, 12.474, 1.57], [13.366, 6.006, 0.295], [4.437, 3.765, 1.195], [5.968, 0.064, 14.258], [2.577, 13.296, 12.014], [2.089, 12.29, 8.492], [4.602, 9.368, 3.237], [7.867, 7.25, 5.222], [5.517, 8.806, 12.929]]}}, "structure_relaxed_by_dft": {"cubic_cell_side_angstrom": 14.675, "positions_angstrom": {"Sb": [[10.634, 1.843, 12.615], [5.689, 11.279, 8.849], [12.579, 9.71, 9.11], [5.726, 13.762, 7.328], [4.111, 7.735, 9.082], [2.791, 1.224, 9.787], [13.813, 8.681, 2.016], [10.445, 0.952, 1.773], [7.36, 14.649, 3.326], [3.935, 10.0, 10.878], [5.895, 6.778, 3.493], [8.889, 9.918, 11.632], [5.99, 11.409, 14.034], [6.659, 10.727, 4.544], [6.576, 5.595, 11.013], [5.673, 4.141, 8.727], [9.65, 12.029, 5.957], [11.945, 9.098, 4.31], [8.35, 2.655, 0.903], [9.062, 11.874, 9.529], [13.221, 3.142, 12.956], [8.275, 10.938, 2.132], [3.251, 3.534, 13.353], [10.519, 4.742, 0.791], [9.443, 3.72, 4.992], [8.61, 13.889, 11.502], [2.722, 10.761, 5.974], [3.864, 7.574, 0.061], [10.822, 11.626, 3.341], [11.882, 10.164, 0.384], [3.529, 6.196, 12.239], [3.081, 0.271, 14.157], [8.829, 12.046, 13.77], [10.392, 8.784, 7.385], [1.035, 9.704, 10.502], [5.046, 9.299, 6.883], [7.097, 2.962, 3.453], [5.143, 13.211, 4.533], [0.829, 7.366, 12.247], [5.696, 1.532, 10.128], [5.771, 13.142, 11.666], [11.25, 14.053, 13.946], [8.739, 0.082, 5.806], [6.029, 3.067, 12.585]], "Se": [[11.182, 6.632, 11.43], [0.071, 1.017, 13.152], [8.777, 4.25, 10.046], [1.624, 6.308, 3.086], [14.276, 0.49, 8.21], [0.705, 3.037, 2.312], [1.022, 3.386, 6.273], [10.152, 8.2, 14.638], [12.948, 9.654, 12.714], [12.697, 13.57, 10.961], [1.055, 8.822, 6.328], [12.276, 2.804, 1.268], [4.586, 2.152, 5.967], [14.618, 12.199, 14.219], [3.534, 5.83, 6.187], [12.9, 5.302, 4.275], [14.207, 14.385, 2.213], [12.659, 1.499, 5.2], [13.622, 12.189, 5.787], [10.621, 1.262, 8.602], [13.435, 2.839, 10.31], [7.389, 6.628, 1.375], [3.087, 4.154, 9.405], [1.929, 14.59, 5.48], [0.607, 10.81, 3.088], [1.687, 8.937, 14.188], [0.291, 6.262, 8.536], [11.117, 6.257, 7.666]], "Si": [[11.321, 8.942, 11.273], [3.051, 3.733, 5.255], [9.978, 7.515, 3.669], [8.855, 8.364, 1.833], [3.459, 0.438, 7.206], [1.606, 8.185, 8.456], [11.655, 12.164, 9.366], [13.741, 14.301, 14.652], [10.753, 5.309, 3.355], [2.557, 4.202, 2.954], [0.767, 12.501, 1.671], [11.854, 12.866, 7.106], [10.506, 1.433, 4.414], [1.93, 4.994, 7.601], [0.473, 13.515, 6.872], [14.395, 5.115, 2.521], [9.866, 6.196, 9.587], [11.938, 1.123, 10.5], [12.235, 0.453, 7.176]], "Te": [[8.178, 8.047, 9.192], [3.246, 12.855, 1.408], [13.388, 6.071, 0.456], [4.443, 3.851, 1.274], [5.966, 0.125, 13.99], [2.599, 13.536, 11.748], [1.96, 12.162, 8.37], [4.712, 9.379, 3.009], [7.983, 7.427, 5.302], [6.078, 8.682, 13.297]]}}, "run_times": ["melt and quench on a learned NEP in LAMMPS, and an anneal on PET-MAD-S 1.6, 6 runs (99 to 101 atoms): 1,061 to 1,288 s each on 4 vCPUs (AMD EPYC).", "r²SCAN+rVV10 relaxation in VASP, 6 runs (99 to 101 atoms): 579 to 1,479 s each on 16 vCPUs (AMD EPYC, Intel Xeon).", "r²SCAN response to a field in VASP, 4 runs (99 to 101 atoms): 3,644 to 6,607 s each on 16 vCPUs (AMD EPYC).", "r²SCAN+rVV10 elastic constants in VASP, 6 runs (99 to 101 atoms): 654 to 2,455 s each on 16 vCPUs (AMD EPYC, Intel Xeon).", "HSE06 levels in VASP, 4 runs (99 to 101 atoms): 135 to 248 s each on 16 vCPUs (AMD EPYC, Intel Xeon).", "r²SCAN optical spectrum in VASP, 4 runs (99 to 101 atoms): 626 to 1,082 s each on 16 vCPUs (AMD EPYC, Intel Xeon).", "r²SCAN+rVV10 force constants in VASP, 2 runs (101 atoms): 596 to 640 s each on 16 vCPUs (AMD EPYC, Intel Xeon)."]}